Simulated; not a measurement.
{"formula": "PbBeCrF6", "space_group": "P1", "property": "effective masses", "method": {"name": "r²SCAN+U without spin–orbit coupling or phonons, as the bare bands' conductivity masses, averaged over each edge's carriers at 300 K", "program": "The DFT code and BoltzTraP2 26.3.1"}, "notes": ["By the lengths of its bonds it only just counts as layered, so the mass within its layers needn't be that of separate sheets.", "A carrier's mass is the harmonic mean over directions.", "The distance to the next band is the least at one k-point, among the states within 0.1 eV of the edge.", "Spin–orbit coupling on its heavy atoms can change the masses markedly.", "The moments are held in their order, which a real crystal may have lost at 300 K. Another order, even of nearly the same energy, can halve or double a heavy mass.", "Values are capped at 50 mₑ. A heavier mass is only rough, and the interpolation's noise can make it far too light.", "These masses can depend strongly on the U, and with the same U two codes differed by a quarter in one of our tests. Real carriers in such a crystal may hop as small polarons, which are left out.", "The remaining notes are on the crystal's structure and ground state.", "In our tests on five chlorides and bromides, the gap in r²SCAN with a U was up to 1.5 eV too narrow. We have tested no fluoride, whose gap may be several eV too narrow.", "With spin–orbit coupling a gap in r²SCAN+U is usually too narrow, so it needn't be nearer the real one than the gap without.", "r²SCAN+U can choose the wrong magnetic order, or give one to a crystal that really has none."], "caution": "Some of these results are doubtful; see the notes after them.", "structure": {"cell": {"a": 4.984, "b": 5.454, "c": 5.115, "alpha": 83.37, "beta": 84.33, "gamma": 64.73}, "sites": [["Pb", "1a", 0, 0, 0], ["Be", "1a", 0.7101, 0.6871, 0.6183], ["Cr", "1a", 0.3182, 0.3461, 0.467], ["F", "1a", 0.1394, 0.1173, 0.3656], ["F", "1a", 0.4765, 0.5761, 0.61], ["F", "1a", 0.5622, 0.3208, 0.1414], ["F", "1a", 0.5832, 0.9457, 0.7687], ["F", "1a", 0.843, 0.74, 0.3427], ["F", "1a", 0.9904, 0.4589, 0.7642]], "relaxed_in": "r²SCAN+U (U = 1 eV on Cr)", "starting_structure": "a calculated one from the Alexandria database"}, "values": {"electron_mass_mₑ": 2.6, "electron_masses_by_direction_mₑ": {"along [10−1]": 1.5, "at 6° from the normal to the ac plane": 2.9, "at 6° from [101]": 6.3}, "electron_mass_within_layers_mₑ": 2.8, "electron_density_of_states_mass_mₑ": 2.3, "effective_density_of_conduction_states_at_300_K_per_cm3": 9e+19, "distance_to_the_next_conduction_band_of_its_spin_eV": 0.44, "hole_mass_mₑ": "over 50", "hole_masses_by_direction_mₑ": {"at 21° from a": "over 50", "at 23° from the normal to the ab plane": "over 50", "at 13° from the normal to the ac plane": "over 50"}, "hole_mass_within_layers_mₑ": "over 50", "hole_density_of_states_mass_mₑ": 28, "effective_density_of_valence_states_at_300_K_per_cm3": 3.8e+21, "distance_to_the_next_valence_band_of_its_spin_eV": 0.64}, "ground_state": {"method": "r²SCAN+U", "program": "dft", "energy_above_hull_meV_per_atom": 64, "magnetic_order": "antiferromagnetic", "kind_of_order_is_decided_in_this_method": false}, "notes_on_the_results": {"notes": ["Holes: 55 mₑ at 21° from a, 200 at 23° from the normal to the ab plane and 570 at 13° from the normal to the ac plane, with a harmonic mean of 120. Within the layers the mass runs from 61 mₑ along a to 550 at 5° from the normal to the ac plane, with a harmonic mean of 110. Their density-of-states mass, with all bands and valleys, is 28.3 mₑ. At the edge's own wavevector, the next band of its spin lies 0.72 eV lower. Among the states within 0.1 eV of the edge, that vertical distance falls to about 0.64 eV.", "The magnetic cell is twice as large as the crystal's primitive cell. That folds the bands, so the next band can be the same one, brought from another wavevector.", "The remaining notes are on the crystal's structure and ground state.", "The magnetic order is undecided, since the lowest states are too close to rank with confidence.", "The gap depends on the order: in r²SCAN+U and on the same k-points, another state, with a net moment of 4.0 μB per formula unit, has a gap that is 0.13 eV narrower."], "on_the_method": {"known_error": "We have no test on magnets or on bands as narrow as its holes', whose masses depend strongly on the functional and the U, and whose real carriers often hop as small polarons."}}, "run_times": {"this_property": ["r²SCAN+U single point with band energies, 5 runs (18 atoms, 168 k-points, spin-polarised): from 23 s (bands at 90 k-points) to 60 s (bands at 320 k-points) on 16 vCPUs (AMD EPYC), summing to 3.8 min.", "BoltzTraP2, band interpolation and Boltzmann transport (18 atoms, 6 bands, 455 irreducible k-points): 7 s on 4 vCPUs (Intel Xeon).", "Together these used 61 vCPU-minutes."]}}